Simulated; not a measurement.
{"material": "amorphous Zr₅₅Al₄₅ oxide", "family": "amorphous high-κ oxides", "design": {"base": "Zr", "second": "Al", "second_percent": 45, "third": null, "third_percent": 0, "fourth": null, "fourth_percent": 0, "nitrogen": 0}, "nominal_atomic_percent": {"Al": 16.22, "O": 63.96, "Zr": 19.82}, "method": "One cell of this glass, which learned potentials quenched from the melt and DFT then relaxed. One cell's values scatter about the glass's. Springs kept the hot anions from pairing. So fast a quench leaves more disorder than a real glass has, and the composition may really crystallise or unmix. VASP then calculated the cells in r²SCAN+rVV10 at one k-point, without spin. A cell counts as relaxed if no force is over 0.15 eV/Å. A learned potential proposes how the ions follow a strain or a field, and directions in which it slides are pinned. That can leave one cell's modulus a fifth too high. The moduli are Voigt's averages, an upper bound. Neighbours are counted within 1.32 times the cation's usual distance to its three nearest anions, and their means are over the cations. The mean bond length averages each kind of bond's median. The formation energy is from the elements' crystals and molecules, whose runs had their own cutoff and k-meshes, with no correction. The electrons' responses are plain r²SCAN's. The spectrum is of independent electrons on a finer mesh, with the empty bands raised by HSE06's shift. Tauc's line is fitted where α is 30,000 to 200,000 per cm, and no gap is given where it ends well below the cells' lowest transitions. The index is at 633 nm, from ε∞ in a finite field, with that spectrum's dispersion.", "check_against_measurements": {"summary": "Against measurements on dense films and bulk glasses of oxides and oxynitrides, this method's mean error, and its root-mean-square error in a change, were: density 1% low and 5% (45 cases); Young's modulus 18% low and 21% (29 cases); index 1% high and 3% (34 cases); dielectric constant κ 3% low and 37% (76 cases); Tauc gap 13% low and 23% (31 cases, and 1 with no value). Over amorphous materials of all sorts, they were 1% high and 2% for 50 bond lengths, and 1% high and 13% for 53 coordination numbers. No formation energy or thermal conductivity was compared.", "properties": {"density": {"bar": "met", "least_change_taken_as_resolved": "12%"}, "Young's modulus": {"bar": "missed, with an error in a change of 21% (23% among films), against a bar of 11% and 64% for predicting no change", "least_change_taken_as_resolved": "26%"}, "refractive index": {"bar": "missed, with an error in a change of 4.1% among films, against a bar of 3.5% and 19% for predicting no change", "least_change_taken_as_resolved": "7%"}, "dielectric constant κ": {"bar": "missed, with an error in a change of 37% (45% among films), against a bar of 15% and 90% for predicting no change", "least_change_taken_as_resolved": "57%"}, "Tauc gap": {"bar": "missed, with an error in a change of 23%, against a bar of 9% and 39% for predicting no change", "least_change_taken_as_resolved": "26%"}, "mean bond length": {"bar": "missed, with an error in a change of 2.7% among films, against a bar of 2% and 22% for predicting no change", "least_change_taken_as_resolved": "4%"}, "mean coordination number": {"bar": "missed, with an error in a change of 13% (15% among films), against a bar of 10% and 69% for predicting no change", "least_change_taken_as_resolved": "17%"}}}, "known_limit": "In the comparison with measurements, five of nine films with much La or Zr had a calculated κ of 1.6 to 1.8 times the measured one, though two of LaLuO₃ had a third too little. So a rise in κ that comes from adding either may not be real.", "atoms_in_the_cell": {"Al": 16, "O": 64, "Zr": 20}, "density_g_per_cm3": 4.522, "youngs_modulus_gpa": 129.667, "mean_coordination": 5.583, "mean_bond_length_angstrom": 2.008, "formation_energy_ev_per_atom": -3.464, "static_dielectric_constant": 15.172, "refractive_index": 1.973, "tauc_gap_ev": 5.42, "bulk_modulus_gpa": 100.926, "shear_modulus_gpa": 50.42, "electronic_dielectric_constant": 3.787, "hse06_gap_between_levels_at_gamma_ev": 5.231, "failures": [], "structure_from_the_learned_potential": {"cubic_cell_side_angstrom": 10.636, "positions_angstrom": {"Al": [[9.657, 7.123, 1.863], [9.913, 3.062, 1.398], [7.832, 0.115, 1.605], [6.673, 4.463, 5.397], [3.88, 6.418, 4.814], [3.305, 0.487, 4.188], [3.197, 8.331, 2.442], [4.705, 3.552, 3.479], [0.584, 8.438, 4.191], [5.983, 9.581, 0.238], [7.789, 3.244, 3.088], [7.207, 6.728, 10.384], [6.339, 5.383, 7.905], [4.883, 1.667, 9.646], [7.566, 8.179, 7.709], [2.816, 1.239, 7.163]], "O": [[9.268, 1.893, 8.468], [4.721, 7.845, 5.353], [6.412, 9.721, 1.967], [8.614, 7.992, 6.367], [5.847, 7.928, 10.382], [2.185, 0.474, 5.601], [7.83, 5.01, 3.934], [2.389, 0.489, 0.696], [10.239, 9.808, 4.759], [7.248, 5.15, 9.471], [10.244, 1.472, 5.675], [3.989, 2.173, 8.201], [2.658, 5.605, 0.625], [4.466, 1.976, 4.264], [3.103, 8.38, 0.608], [1.479, 8.99, 2.783], [10.113, 7.181, 3.596], [5.725, 5.686, 0.749], [3.902, 9.803, 3.173], [8.268, 3.744, 1.386], [4.767, 10.319, 5.477], [6.556, 9.635, 7.733], [4.533, 2.726, 0.409], [4.743, 10.579, 10.1], [2.02, 5.106, 8.44], [4.922, 7.51, 2.655], [6.109, 7.143, 7.641], [8.001, 6.762, 1.366], [4.703, 5.209, 8.926], [9.313, 10.262, 2.462], [1.971, 1.411, 3.194], [3.519, 10.279, 7.81], [10.545, 5.984, 6.32], [6.606, 2.117, 9.767], [3.566, 7.881, 8.688], [3.23, 3.902, 2.696], [1.294, 0.89, 7.995], [0.976, 3.57, 1.631], [5.132, 5.123, 4.361], [7.544, 1.5, 2.584], [6.654, 1.614, 7.285], [8.238, 7.706, 9.277], [7.18, 7.54, 3.99], [3.053, 5.838, 6.243], [10.096, 3.633, 10.224], [0.945, 4.42, 4.307], [0.628, 10.153, 10.073], [1.916, 2.934, 9.991], [7.27, 10.506, 4.731], [5.488, 4.216, 6.741], [2.416, 2.876, 6.31], [10.201, 1.385, 0.832], [6.094, 3.81, 2.441], [7.1, 2.837, 4.767], [1.143, 8.743, 8.151], [0.235, 6.633, 9.191], [9.372, 9.896, 8.008], [0.128, 5.88, 1.372], [1.369, 8.313, 5.753], [7.661, 5.337, 6.548], [7.605, 10.377, 10.508], [9.667, 2.623, 3.3], [2.696, 6.834, 3.519], [10.154, 8.483, 0.855]], "Zr": [[0.943, 4.945, 10.214], [2.656, 2.436, 1.215], [9.024, 0.759, 4.147], [0.441, 10.105, 6.63], [0.536, 10.258, 1.471], [4.771, 8.771, 7.178], [6.049, 1.253, 5.543], [10.119, 8.487, 9.434], [1.374, 6.752, 7.283], [6.533, 3.772, 0.298], [8.898, 6.437, 5.296], [1.617, 5.265, 2.686], [2.712, 9.688, 9.623], [3.548, 4.182, 7.495], [7.787, 0.683, 8.591], [6.448, 6.133, 2.705], [4.122, 6.623, 10.31], [0.251, 1.772, 9.535], [5.796, 9.055, 3.897], [1.07, 2.512, 4.752]]}}, "structure_relaxed_by_dft": {"cubic_cell_side_angstrom": 10.64, "positions_angstrom": {"Al": [[9.645, 7.069, 1.883], [9.93, 3.05, 1.439], [7.829, 0.117, 1.602], [6.618, 4.502, 5.389], [3.869, 6.413, 4.823], [3.299, 0.452, 4.207], [3.182, 8.327, 2.429], [4.794, 3.492, 3.534], [0.588, 8.418, 4.212], [5.969, 9.612, 0.224], [7.744, 3.252, 3.062], [7.173, 6.748, 10.383], [6.343, 5.445, 7.897], [4.907, 1.65, 9.62], [7.636, 8.351, 7.712], [2.843, 1.215, 7.167]], "O": [[9.497, 1.732, 8.537], [4.737, 7.829, 5.338], [6.395, 9.743, 1.956], [8.466, 8.027, 6.243], [5.812, 7.958, 10.381], [2.17, 0.476, 5.617], [7.811, 4.992, 3.929], [2.287, 0.581, 0.575], [10.244, 9.791, 4.774], [7.254, 5.173, 9.453], [10.255, 1.43, 5.708], [4.139, 2.117, 8.082], [2.673, 5.602, 0.681], [4.401, 1.932, 4.312], [3.042, 8.405, 0.593], [1.479, 8.994, 2.811], [10.106, 7.178, 3.611], [5.73, 5.707, 0.7], [3.896, 9.796, 3.164], [8.285, 3.733, 1.368], [4.737, 10.305, 5.49], [6.528, 9.773, 7.714], [4.584, 2.713, 0.375], [4.706, 10.596, 10.116], [2.073, 5.186, 8.495], [4.886, 7.511, 2.607], [6.163, 7.232, 7.673], [7.994, 6.734, 1.355], [4.718, 5.238, 8.928], [9.286, 10.228, 2.484], [1.964, 1.358, 3.194], [3.552, 10.264, 7.799], [10.516, 6.074, 6.353], [6.618, 2.137, 9.648], [3.535, 7.873, 8.665], [3.291, 3.869, 2.747], [1.408, 0.785, 8.107], [1.018, 3.519, 1.66], [5.123, 5.151, 4.344], [7.563, 1.505, 2.58], [7.148, 1.779, 7.074], [8.206, 7.734, 9.293], [7.163, 7.544, 3.912], [3.035, 5.824, 6.246], [10.173, 3.585, 10.262], [0.992, 4.395, 4.346], [0.542, 10.129, 10.1], [2.044, 3.007, 9.983], [7.203, 10.57, 4.701], [5.452, 4.27, 6.748], [2.352, 2.859, 6.406], [10.197, 1.365, 0.909], [6.072, 3.832, 2.36], [6.771, 2.896, 4.639], [1.109, 8.746, 8.174], [0.228, 6.625, 9.234], [9.267, 9.747, 7.957], [0.123, 5.815, 1.424], [1.381, 8.345, 5.775], [7.631, 5.349, 6.537], [7.588, 10.413, 10.509], [9.651, 2.625, 3.355], [2.677, 6.84, 3.541], [10.154, 8.432, 0.897]], "Zr": [[0.965, 4.949, 10.244], [2.729, 2.454, 1.25], [9.012, 0.731, 4.165], [0.426, 10.11, 6.649], [0.5, 10.229, 1.497], [4.787, 8.752, 7.173], [6.001, 1.249, 5.649], [10.095, 8.449, 9.483], [1.38, 6.778, 7.309], [6.551, 3.781, 0.246], [8.862, 6.448, 5.281], [1.653, 5.232, 2.716], [2.659, 9.7, 9.568], [3.536, 4.192, 7.519], [7.871, 0.741, 8.566], [6.407, 6.13, 2.669], [4.092, 6.642, 10.312], [0.422, 1.733, 9.674], [5.795, 9.065, 3.876], [1.078, 2.474, 4.774]]}}, "run_times": ["melt and quench on the learned potential PET-MAD-S 1.6 (with VASP's single points, to correct its pressure), 6 runs (97 to 100 atoms): 2,886 to 7,172 s each on 4 vCPUs (AMD EPYC, Intel Xeon).", "r²SCAN+rVV10 relaxation in VASP, 6 runs (97 to 100 atoms): 201 to 781 s each on 16 vCPUs (AMD EPYC, Intel Xeon).", "r²SCAN response to a field in VASP, 4 runs (97 to 100 atoms): 798 to 1,561 s each on 16 vCPUs (AMD EPYC, Intel Xeon).", "r²SCAN+rVV10 force constants in VASP, 4 runs (97 to 100 atoms): 382 to 713 s each on 16 vCPUs (AMD EPYC, Intel Xeon).", "r²SCAN+rVV10 elastic constants in VASP, 6 runs (97 to 100 atoms): 683 to 1,065 s each on 16 vCPUs (AMD EPYC, Intel Xeon).", "HSE06 levels in VASP, 4 runs (97 to 100 atoms): 135 to 319 s each on 16 vCPUs (AMD EPYC, Intel Xeon).", "r²SCAN optical spectrum in VASP, 4 runs (97 to 100 atoms): 647 to 980 s each on 16 vCPUs (AMD EPYC)."]}